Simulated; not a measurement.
{"material": "amorphous C₅₆B₄₄ at 2.977 g/cm³", "nominal_atomic_percent": {"B": 44.0, "C": 56.0}, "how_its_cells_were_made": "Learned potentials (NEPs) cooled 6 melts of about 100 atoms (starting temperature 4000 to 4400 K) at 8.8 to 150 K/ps, at the stated density. Of several coolings of each, the amorphous one of lowest energy was annealed by the learned potential PET-MAD. The amorphous ones were 6 from NEP89. VASP, in r²SCAN+rVV10 without spin, then relaxed each glass's atoms at 0 K. Springs hindered gas molecules from forming while it was hot. The density is an input. So fast a quench leaves far more dangling bonds than a real film has, and the composition may really crystallise or unmix.", "cell": "Number 5 of 6. One cell's values scatter about the glass's.", "atoms_in_the_cell": {"B": 44, "C": 56}, "structure": {"method": "A learned potential's quench, last relaxed in r²SCAN+rVV10 by our DFT code.", "cubic_cell_side_angstrom": 8.62, "positions_angstrom": {"B": [[2.73, 4.81, 0.69], [1.92, 1.79, 8.6], [6.47, 7.61, 4.87], [3.21, 7.57, 0.5], [1.33, 4.59, 3.53], [0.7, 5.46, 7.09], [0.33, 8.61, 7.35], [2.67, 1.1, 2.18], [6.81, 2.02, 4.06], [2.33, 4.77, 5.93], [2.27, 0.62, 5.19], [3.9, 4.62, 3.64], [0.2, 3.66, 8.3], [4.6, 0.08, 6.52], [8.06, 0.83, 3.96], [2.77, 3.49, 1.74], [1.86, 2.15, 5.87], [7.61, 6.55, 2.57], [7.91, 4.31, 4.32], [1.3, 8.07, 5.99], [3.48, 1.63, 6.24], [6.8, 4.82, 0.54], [6.05, 6.66, 3.34], [2.68, 3.99, 7.64], [4.92, 3.87, 6.2], [0.77, 1.98, 7.3], [7.76, 6.62, 0.71], [7.02, 2.97, 7.78], [0.88, 2.88, 4.36], [1.4, 6.31, 5.85], [1.46, 7.11, 7.6], [5.29, 6.36, 8.28], [5.21, 6.36, 4.82], [6.8, 0.63, 2.8], [0.81, 8.02, 1.54], [3.63, 7.63, 3.58], [0.64, 0.97, 5.87], [1.03, 5.41, 1.01], [5.95, 4.24, 2.74], [8.23, 2.93, 5.54], [0.29, 7.15, 3.68], [6.59, 1.89, 0.52], [5.05, 3.59, 0.31], [6.5, 7.95, 1.04]], "C": [[7.78, 1.41, 5.41], [2.72, 5.99, 5.0], [2.0, 0.6, 3.52], [5.78, 4.96, 5.31], [0.55, 1.99, 2.03], [3.01, 7.18, 7.68], [0.51, 4.53, 2.22], [0.07, 0.79, 1.19], [4.76, 2.22, 2.45], [5.02, 2.22, 1.04], [4.8, 6.16, 1.18], [7.7, 5.7, 6.72], [8.31, 3.09, 7.02], [3.72, 3.02, 2.92], [4.11, 6.18, 7.28], [3.71, 4.85, 6.78], [3.75, 6.99, 5.04], [0.3, 7.13, 5.22], [5.4, 1.52, 4.62], [3.51, 3.21, 4.32], [5.48, 4.75, 1.33], [3.66, 0.22, 1.29], [0.76, 0.84, 8.51], [6.11, 1.65, 7.51], [5.25, 1.07, 3.18], [7.65, 3.46, 0.67], [8.54, 5.44, 3.33], [6.73, 7.39, 8.23], [0.74, 1.55, 3.45], [0.67, 6.85, 0.52], [4.82, 0.98, 7.7], [1.37, 4.61, 8.31], [4.41, 1.11, 0.42], [2.73, 6.67, 2.73], [5.61, 3.38, 7.48], [7.6, 7.09, 5.96], [8.24, 3.26, 2.04], [5.42, 7.28, 2.04], [5.35, 5.08, 3.88], [7.46, 8.14, 7.09], [6.8, 0.78, 6.42], [3.22, 6.25, 1.32], [7.18, 0.72, 1.3], [6.87, 5.87, 8.0], [4.41, 2.55, 5.31], [1.56, 7.78, 2.87], [4.5, 8.4, 2.56], [2.16, 3.55, 4.89], [1.92, 2.25, 1.44], [2.59, 5.49, 3.61], [7.35, 7.91, 3.5], [7.16, 4.89, 5.58], [2.5, 2.46, 7.33], [5.73, 0.31, 5.48], [3.93, 7.39, 6.44], [7.17, 3.35, 3.2]]}}, "density": {"method": "It's an input.", "g_per_cm3": 2.98}, "pressure": {"method": "The static pressure at that density, in r²SCAN+rVV10 by our DFT code.", "known_error": "It was within 1.5 GPa of VASP's in 19 films. It depends on the quench, and isn't a prediction of a deposited film's stress.", "caution": "Some of these results are doubtful; see the notes after them.", "gpa": 17.5, "notes_on_the_results": {"caution": ["At this density the quenched network is strongly compressed, so the values below aren't those of a film that is free of stress."]}}, "thermal_conductivity": {"method": "Calculated by the harmonic theory of Allen and Feldman, in r²SCAN+rVV10 without spin, by our plane-wave PAW DFT code. That relaxed the cell's atoms again at its volume, to 0.003 eV/Å, and found its force constants by perturbation theory, at 500 eV and the k-point (¼, ¼, ¼). They were interpolated to 4×4×4 wavevectors. The long-ranged forces of the Born charges are left out in this cell, where the filled and empty levels at that k-point, which may be a defect's, lie within 0.5 eV, and the levels there are smeared by 0.05 eV. A mode's diffusivity sums its couplings to the others by the heat flux, and we gave that sum's delta function a Gaussian's standard deviation of 2.6 meV, which is four spacings of the lower half of the modes. The modes have Bose–Einstein statistics, and the structure is frozen at every temperature. Anharmonicity, the long free paths of sound waves, any electrons' heat and a film's interfaces are left out.", "known_error": "It failed its check, and can read far too low. For 17 films of silicon nitride, silicon and carbon at room temperature, it gave a median 0.7 of the measured value, and 0.4 to 1.0 for eight in ten. It told them apart no better than one constant does. Hydrogenated silicon came out at a third of the measured value, and a bulk diamond-like carbon at under a tenth. Three carbon films read 0.8 to 1.5 at room temperature, and 0.4 to 0.9 at 100 K.", "cautions": ["Some of these results are doubtful; see the notes after them."], "at_300_k_w_per_m_k": 2.09, "along_x_y_and_z_at_300_k_w_per_m_k": [1.9, 1.91, 2.48], "by_temperature_w_per_m_k": {"100 K": 0.485, "150 K": 0.937, "200 K": 1.38, "250 K": 1.77, "300 K": 2.09, "400 K": 2.55, "500 K": 2.85, "600 K": 3.04}, "notes_on_the_results": {"cautions": ["In this cell, halving or doubling the Gaussian changes the value at 300 K by 12%.", "In this cell, halving or doubling the Gaussian changes the value at 100 K by 38%."]}}, "run_times": ["r²SCAN+rVV10 relaxation, perturbation theory and Allen–Feldman sums in our DFT code (100 atoms): 236 s on 16 vCPUs (AMD EPYC)."]}